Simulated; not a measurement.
{"formula": "La5Ag", "space_group": "P4/mmm", "property": "magnetic ground state among collinear orders", "method": {"name": "r²SCAN", "program": "dft", "known_error": "On metals with no moment on V to Ni or in an f shell in our tests, it told rightly whether a magnet has a net moment or is an antiferromagnet in 4 of 7, gave moments to 7 of 18 that have no magnetic order, and made weak magnets' moments several times too large. Its competing phases and elements may have used any of our builds. Put on one zero, their energies agreed within 0.13 meV per atom in nine of ten, but about one magnetic run in fifty ended in another state."}, "notes": ["The moments are spins alone, and a site's is that within a sphere whose radius is about 0.4 of its atom's shortest bond.", "A label such as La2 counts that element's sites, in the structure's order.", "r²SCAN can give a metal moments that are too large, or that the real one lacks, and can choose the wrong order."], "caution": "Some of these results are doubtful; see the notes after them.", "structure": {"cell": {"a": 3.825, "c": 14.322}, "sites": [["La", "1a", 0, 0, 0], ["La", "2g", 0, 0, 0.368], ["La", "2h", 0.5, 0.5, 0.1827], ["Ag", "1d", 0.5, 0.5, 0.5]], "relaxed_in": "r²SCAN", "starting_structure": "a calculated one from the Alexandria database"}, "values": {"magnetic_order": "antiferromagnetic", "kind_of_order_is_decided_in_this_method": true, "net_moment_μB_per_formula_unit": 0.0, "site_moments_μB": {"La2": [0.32, -0.32], "La3": [0.07, -0.07]}, "list_of_orders": [{"order": "the ground state's order (spins opposed in all of the La2–La2 pairs at 3.78 Å and none at 3.82 Å)", "energy_meV_per_magnetic_atom": -47}, {"order": "spins opposed in none of the La2–La2 pairs at 3.78 Å, none of the La1–La1 pairs at 3.82 Å, none of the La2–La2 pairs at 3.82 Å and all of the La1–La2 pairs at 5.20 Å", "energy_meV_per_magnetic_atom": 0}, {"order": "spins opposed in all of the La2–La2 pairs at 3.78 Å, none of the La1–La1 pairs at 3.82 Å, none of the La2–La2 pairs at 3.82 Å and all of the La1–La2 pairs at 5.20 Å", "energy_meV_per_magnetic_atom": 26}]}, "ground_state": {"method": "r²SCAN", "program": "dft", "energy_above_hull_meV_per_atom": 0}, "notes_on_the_results": {"notes": ["By their coarse meshes of k-points, the list's energies can be several meV off.", "Spins are opposed in all of the La2–La2 pairs at 3.78 Å and in none at 3.82 Å. The spins form alternating (001) layers, 3.8 to 10.5 Å apart.", "This is the lowest state found from 14 collinear starts. The list's distances and energies, per magnetic atom, are from rougher runs with fewer k-points, on the structure relaxed from parallel spins. With the two compared states relaxed and with the full k-points, this state lies 52 meV per magnetic atom below the state that parallel spins led to. Some spins of a parallel start turned over by themselves, so there is no relaxed parallel state to compare with. The list leaves out further states, from +37 up. The atoms that count as magnetic here are 2/5 of the La."]}}